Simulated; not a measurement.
{"formula": "YRh3", "space_group": "R-3m", "property": "Bader charges", "method": {"name": "r²SCAN, with Bader's analysis of the density", "program": "our DFT code", "known_error": "In our tests on over 100 crystals, our DFT code's and VASP's mean charges of an element differed by 0.01 e in the median, and by about 0.3 e at most, in perchlorates, where our DFT code's match a calculation with all the electrons."}, "notes": ["Sites are numbered by element in the order of the structure's list, and are given only where an element's atoms differ by 0.05 e or more.", "A Bader charge is not an oxidation state: in a salt it's usually smaller, and in an alloy it also counts how the atoms share the space.", "Our own script averages the atoms' charges, and gives any maximum of the density on a bond between two like atoms of a non-metal or metalloid to those atoms.", "Electrons between the atoms, as in an electride, count as an atom's unless the density has a maximum there."], "caution": "The crystal's structure or ground state is in some doubt; see the notes after the results.", "structure": {"cell": {"a": 5.224, "c": 26.06}, "sites": [["Y", "3a", 0, 0, 0], ["Y", "6c", 0, 0, 0.1387], ["Rh", "3b", 0, 0, 0.5], ["Rh", "6c", 0, 0, 0.3328], ["Rh", "18h", 0.1667, 0.8333, 0.2511]], "relaxed_in": "r²SCAN", "starting_structure": "a calculated one from the Open Quantum Materials Database"}, "values": {"mean_charges_e": {"Y": 1.74, "Rh": -0.58}, "charges_of_unlike_sites_e": {"Y1": 1.82, "Y2": 1.7, "Rh1": -0.8, "Rh2": -0.41, "Rh3": -0.6}, "mean_basin_volumes_Å3": {"Y": 14.6, "Rh": 17.9}}, "ground_state": {"method": "r²SCAN", "program": "our DFT code", "energy_above_hull_meV_per_atom": 6, "magnetic_order": "none"}, "notes_on_the_results": {"notes": ["The remaining notes are on the crystal's structure and ground state.", "The crystal lies 6 meV per atom above another structure of this formula, one from the Materials Project in space group P6_3/mmc."]}, "run_times": {"this_property": ["Our DFT code, r²SCAN single point with Bader charges (12 atoms, 500 k-points): 40 s on 4 vCPUs (Intel Xeon)."]}}